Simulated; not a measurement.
{"formula": "Tl2Mo2O7", "space_group": "P-1", "property": "relaxed structure and formation energy", "method": {"name": "r²SCAN", "program": "our DFT code", "known_error": "On oxides and halides in our tests, it missed measured formation enthalpies by 0.07 eV per atom and volumes by 1% on average. Its competing phases and elements may have used any of our builds. Put on one zero, their energies agreed within 0.13 meV per atom in nine of ten, but about one magnetic run in fifty ended in another state."}, "notes": ["A learned potential took the relaxation's first steps, and DFT finished it. No distortion of lower symmetry was looked for, except any that an order of spins or orbitals brings, so the crystal may be unstable against one.", "The values with spin–orbit coupling rest on a further run, with no atom moved. All the others leave it out. In our tests on six compounds, our DFT code and VASP differed by 0.01 eV per atom on average in the coupling's effect on the formation energy.", "The hull is built from a list of measured and predicted phases of these elements, in the same method. Most of those were relaxed by a learned potential and then loosely by DFT, which in a few left the potential's cell as it was.", "In our tests the cohesive energies of 22 transition metals missed by 0.4 eV per atom on average, and a compound carries its elements' errors in proportion.", "Without spin–orbit coupling, which lowers free atoms of Tl, Pb, Bi and Po, the cohesive energy is too high.", "A label such as Tl1 counts that element's sites, in the structure's order.", "The formation energy is relative to hcp Tl, bcc Mo and O₂ molecules.", "The gap in r²SCAN is typically 20 to 30% too narrow, by our tests."], "caution": "Some of these results are doubtful; see the notes after them.", "structure": {"cell": {"a": 7.191, "b": 7.321, "c": 7.726, "alpha": 83.56, "beta": 67.71, "gamma": 87.12}, "sites": [["Tl", "2i", 0.1837, 0.3205, 0.3518], ["Tl", "2i", 0.2614, 0.8711, 0.0724], ["Mo", "2i", 0.2552, 0.4174, 0.8024], ["Mo", "2i", 0.3315, 0.8507, 0.5484], ["O", "2i", -0.0028, 0.4008, 0.8514], ["O", "2i", 0.1205, 0.9598, 0.6937], ["O", "2i", 0.2311, 0.7065, 0.441], ["O", "2i", 0.326, 0.2961, 0.9753], ["O", "2i", 0.3395, 0.6575, 0.7598], ["O", "2i", 0.3796, 0.3141, 0.5936], ["O", "2i", 0.4517, 0.0303, 0.3592]], "relaxed_in": "r²SCAN", "before_relaxation": {"source": "a guess, made by putting other elements into another crystal's structure, and relaxing or resizing it with learned potentials", "space_group": "P-1", "cell": {"a": 7.172, "b": 7.375, "c": 7.774, "alpha": 82.54, "beta": 67.9, "gamma": 86.66}, "sites": [["Tl", "2i", 0.188, 0.3198, 0.3412], ["Tl", "2i", 0.2579, 0.8727, 0.0644], ["Mo", "2i", 0.2629, 0.4136, 0.795], ["Mo", "2i", 0.3331, 0.8504, 0.5478], ["O", "2i", 0.0043, 0.398, 0.8494], ["O", "2i", 0.1267, 0.9585, 0.6981], ["O", "2i", 0.2247, 0.7132, 0.4443], ["O", "2i", 0.3339, 0.2896, 0.968], ["O", "2i", 0.3418, 0.6523, 0.7595], ["O", "2i", 0.3839, 0.314, 0.5857], ["O", "2i", 0.4494, 0.0315, 0.3592]]}}, "values": {"formation_energy_eV_per_atom": -1.844, "energy_above_hull_meV_per_atom": 0, "cohesive_energy_eV_per_atom": 5.05, "band_gap_eV": 2.99, "gap_is_direct": false, "least_direct_gap_eV": 3.02, "density_g_per_cm3": 6.33, "volume_Å3_per_atom": 17.0, "magnetic_order": "none", "formation_energy_with_spin_orbit_eV_per_atom": -1.809, "band_gap_with_spin_orbit_eV": 2.96, "least_direct_gap_with_spin_orbit_eV": 2.99, "dimensions_of_bonding": 3, "is_polar": false, "nearest_neighbours_Å": {"Mo–O": 1.73, "Tl–O": 2.65}, "neighbours": {"Tl1": "8 O at 2.72 to 3.21 Å [1 more O at 3.44 Å]", "Tl2": "7 O at 2.65 to 3.21 Å [2 more O at 3.34 to 3.43 Å]", "Mo1": "4 O at 1.74 to 1.84 Å [MoO₄ tetrahedron, angles 106 to 113°]", "Mo2": "6 O (3 at 1.73 to 1.83 and 3 at 2.05 to 2.30 Å) [MoO₆ octahedron, uneven bonds, angles 77 to 103°]", "O1": "1 Mo at 1.75 Å and 2 Tl at 2.65 and 2.98 Å", "O2": "1 Mo at 1.73 Å and 2 Tl at 2.96 and 3.21 Å", "O3": "1 Mo at 1.75 Å and 3 Tl (1 at 2.80, 1 at 2.90 and 1 at 3.05 Å)", "O4": "1 Mo at 1.74 Å and 3 Tl (1 at 2.72, 1 at 3.06 and 1 at 3.13 Å)", "O5": "2 Mo at 1.84 and 2.05 Å (127° apart) and 2 Tl at 2.88 and 3.21 Å", "O6": "2 Mo at 1.76 and 2.30 Å (140° apart) and 1 Tl at 2.73 Å", "O7": "2 Mo at 1.83 and 2.19 Å (103° apart) and 1 Tl at 2.81 Å"}, "shortest_distances_of_other_pairs_Å": {"Mo–Mo": 3.16, "Tl–Tl": 3.72, "Tl–Mo": 3.74}, "lowest_mixture_of_other_formulas": [{"formula": "Tl4Mo5O17", "space_group": "P-1", "share_of_atoms": 0.788, "formation_energy_eV_per_atom": -1.884, "structure_is_from": "the Materials Project"}, {"formula": "Tl2MoO4", "space_group": "C2", "share_of_atoms": 0.212, "formation_energy_eV_per_atom": -1.676, "structure_is_from": "the Materials Project"}], "energy_above_that_mixture_meV_per_atom": -4}, "notes_on_the_results": {"notes": ["Through its 8 O, Tl1 shares faces with 1 Tl and 1 Mo, edges with 3 Tl and 1 Mo, and corners with 1 Tl and 6 Mo. Through its 7 O, Tl2 shares a face with 1 Tl, edges with 3 Tl and 1 Mo, and corners with 1 Tl and 7 Mo. Through its 4 O, Mo1 shares corners with 8 Tl and 2 Mo (Mo–O–Mo 127 to 140°). Through its 6 O, Mo2 shares a face with 1 Tl, edges with 2 Tl and 1 Mo, and corners with 5 Tl and 2 Mo (Mo–O–Mo 127 to 140°).", "Learned potentials relaxed some other structures of this formula and put them higher, and DFT didn't calculate them, so one may still be lower. The nearest is in space group C2/m, and is estimated to lie about 40 meV per atom higher.", "The relaxed crystal is itself among the listed phases, one built by analogy with a form of K₂Mo₂O₇.", "No moments survive from a start with parallel spins.", "The band gap is indirect, from a point near k = (0.46, 0.28, 0.39) to a point near k = (0.31, −0.3, 0.51). At their nearest, the two edges' k-points lie 0.20 Å⁻¹ apart. The least direct gap lies at a point near k = (0.49, 0.33, 0.42). Here k is in the reciprocal axes of the conventional cell."]}, "run_times": {"relaxation_and_ground_state": ["The learned potential PET-MAD, first guess at the structure, which DFT may not use (22 atoms): 22 s on 4 vCPUs (AMD EPYC).", "Our DFT code, r²SCAN single point (22 atoms, 36 k-points, spin-polarised): 15 s on 16 vCPUs (Intel Xeon).", "Our DFT code, r²SCAN single point (22 atoms, 3×3×3 k-mesh): 26 s on 4 vCPUs (Intel Xeon).", "Our DFT code, r²SCAN relaxation, 2 runs (22 atoms): 25 s (120 k-points, 2 steps) and 34 s (36 k-points, 11 steps) on 16 vCPUs (Intel Xeon).", "Our DFT code, r²SCAN single point with band energies, 3 runs (22 atoms, 36 k-points): from 8 s (bands at 54 k-points) to 12 s (bands at 126 k-points) on 16 vCPUs, summing to 29 s.", "Our DFT code, r²SCAN+SOC single point with band energies (22 atoms, 3×3×3 k-mesh, bands at 14 k-points): 27 s on 16 vCPUs (Intel Xeon).", "Together these used 38 vCPU-minutes."]}}